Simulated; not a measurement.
{"formula": "MnGeF6", "space_group": "Fm-3m", "property": "magnetocrystalline anisotropy and orbital moments", "method": {"name": "r²SCAN with spin–orbit coupling, in the projected form, by second variation", "program": "dft", "known_error": "On insulators with first-row d³ or high-spin d⁵ ions in our tests, it missed the measured anisotropy by up to 0.35 meV per magnetic atom. On eight of those in the DFT code, second variation missed by up to 0.13 meV, which was half of that crystal's measured value, and gave the wrong sign for one with a tiny anisotropy. r²SCAN has no unique form for spins that can tilt. On 60 random magnets with small cells, in the DFT code but with older PAW data and coarser k-meshes, the spin–orbit part in its multicollinear form, which we trust less, differed from the projected form's by a median of 21%, and had the other sign for 6. In the projected form, second variation came within 10% of self-consistent runs for 56 of the 58 of those that had both."}, "notes": ["Spin–orbit coupling is added to the collinear state by second variation. In r²SCAN the spin moments within atomic spheres are Mn ±4.26 μB. This calculation leaves out the U, so its moments and gap differ from the ground state's. Without spin–orbit coupling, and on a rough k-mesh, the gap is about 3.2 eV.", "The anisotropy is for 0 K, and includes the dipolar energy.", "The remaining notes are on the crystal's structure and ground state.", "In our tests on five chlorides and bromides, the gap in r²SCAN with a U was up to 1.5 eV too narrow. We have tested no fluoride, whose gap may be several eV too narrow.", "r²SCAN+U can choose the wrong magnetic order, or give one to a crystal that really has none."], "caution": "Some of these results are doubtful; see the notes after them.", "structure": {"cell": {"a": 7.803}, "sites": [["Mn", "4a", 0, 0, 0], ["Ge", "4b", 0.5, 0.5, 0.5], ["F", "24e", 0.2696, 0, 0]], "relaxed_in": "r²SCAN+U (U = 1.7 eV on Mn)", "starting_structure": "a calculated one, made by putting other elements into a structure from the Materials Project or the Crystallography Open Database and relaxing it with the learned potential PET-OMat"}, "values": {"anisotropy_constant_MJ_per_m3": -0.053, "anisotropy_energy_meV_per_magnetic_atom": -0.039, "easy_plane_at_right_angles_to": "c", "direction_is_clear_of_the_known_error": false}, "ground_state": {"method": "r²SCAN+U", "program": "dft", "energy_above_hull_meV_per_atom": 17, "magnetic_order": "antiferromagnetic"}, "notes_on_the_results": {"notes": ["In the calculated order, spins are opposed in 2/3 of the Mn–Mn pairs at 5.52 Å and in none at 7.80 Å. The real crystal's pattern can be another.", "The spins come out lying in the plane at right angles to c. Along c they cost 0.0394 meV per magnetic atom more, so K = −0.053 MJ/m³. K is less than semilocal functionals usually miss by in an insulator, so which direction is easier isn't settled. The order has less symmetry than the crystal, and this is for the domain whose spins are reversed by the shortest step along [011] and kept by that along [110].", "In meV per magnetic atom, the energy along a less that along c is made of −0.0021 from spin–orbit coupling in second variation and −0.0373 from the dipolar fields between the atoms (without a sample's shape). Half the change in each element's spin–orbit energy is Mn −0.0021, Ge −0.0002, F +0.0002. That splits what two elements cause together equally between them, and would add up to the first part if second order were exact.", "Orbital moments projected on orthogonalised (Löwdin) atomic orbitals are all under 0.002 μB.", "The dipolar part is summed over the spin density of the run without spin–orbit coupling. It leaves out each atom's field on itself, taking an atom to be all the points that lie nearest to it.", "In its projected form, r²SCAN sees the spin density only along the direction that is being tested, so a tilt of the spins away from that direction has no exchange field.", "The finest k-mesh has 256 points, with a smearing of 0.05 eV. The directions are compared by their free energies at that smearing. The PAW data and the cutoff, of 627 eV, are the defaults of the DFT code.", "The remaining notes are on the crystal's structure and ground state.", "The crystal lies 17 meV per atom above another structure of this formula, one built by analogy with a form of MnSnF₆, in space group R-3."]}, "run_times": {"this_property": ["r²SCAN single point (16 atoms, 32 k-points, spin-polarised): 12 s on 4 vCPUs (Intel Xeon).", "NumPy and SciPy, dipolar sum over the spin density: 14 s on 4 vCPUs (Intel Xeon).", "r²SCAN single point with force-theorem magnetic anisotropy, continued from the converged state, 2 runs (16 atoms, 32 k-points, spin-polarised): 32 s and 70 s (256-point k-mesh for the non-self-consistent bands) on 4 vCPUs (Intel Xeon).", "Together these used 8.5 vCPU-minutes."]}}